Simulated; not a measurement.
{"formula": "Pd8GaAl2", "space_group": "C2/m", "property": "Bader charges", "method": {"name": "r²SCAN, with Bader's analysis of the density", "program": "our DFT code", "known_error": "In our tests on over 100 crystals, our DFT code's and VASP's mean charges of an element differed by 0.01 e in the median, and by about 0.3 e at most, in perchlorates, where our DFT code's match a calculation with all the electrons."}, "notes": ["Sites are numbered by element in the order of the structure's list, and are given only where an element's atoms differ by 0.05 e or more.", "A Bader charge is not an oxidation state: in a salt it's usually smaller, and in an alloy it also counts how the atoms share the space.", "Our own script averages the atoms' charges, and gives any maximum of the density on a bond between two like atoms of a non-metal or metalloid to those atoms.", "Electrons between the atoms, as in an electride, count as an atom's unless the density has a maximum there."], "structure": {"cell": {"a": 13.607, "b": 4.095, "c": 6.057, "beta": 107.49}, "sites": [["Pd", "4i", 0.1019, 0, 0.4641], ["Pd", "4i", 0.1727, 0, 0.9361], ["Pd", "4i", 0.3351, 0, 0.7658], ["Pd", "4i", 0.4642, 0, 0.2532], ["Ga", "2a", 0, 0, 0], ["Al", "4i", 0.2904, 0, 0.336]], "relaxed_in": "r²SCAN", "starting_structure": "a calculated one from the Alexandria database"}, "values": {"mean_charges_e": {"Pd": -0.57, "Ga": 0.64, "Al": 1.95}, "charges_of_unlike_sites_e": {"Pd1": -0.54, "Pd2": -0.6, "Pd3": -0.74, "Pd4": -0.39}, "mean_basin_volumes_Å3": {"Pd": 17.1, "Ga": 12.2, "Al": 5.9}}, "ground_state": {"method": "r²SCAN", "program": "our DFT code", "energy_above_hull_meV_per_atom": 33, "magnetic_order": "none"}, "run_times": {"this_property": ["Our DFT code, r²SCAN single point with Bader charges (11 atoms, 576 k-points): 16 s on 16 vCPUs (AMD EPYC)."]}}